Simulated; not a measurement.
{"formula": "Nb6O", "space_group": "C2/m", "property": "surface energy and work function", "of": {"face": "(0 1 0)", "terminations": ["Nb2O, with 2 Nb at 1.60 Å beneath it as cut", "2 Nb, with 2 Nb at 1.64 Å beneath it as cut"]}, "method": {"name": "r²SCAN on a slab", "program": "dft", "known_error": "In our r²SCAN tests, work functions were 0.2 eV too low on average and up to 0.7 (37 faces of 16 crystals), and five elements' mean surface energies within 21% of measurement; compounds' are untested."}, "notes": ["The surface stress is rough: in our test on one face of a metal, it went from 0.8 to 1.9 N/m with the mesh and the thickness.", "The cut breaks 50.5 Nb–Nb (2.80 to 3.25 Å) and 8.4 Nb–O (2.25 Å) bonds per nm², for the two new faces together.", "The slab's two sides differ, so its energy and stress are their means, and any pair of numbers is in the order of the terminations.", "The slab is bare and stoichiometric. A learned potential (PET-OMat) chose its cut and starting positions, from which r²SCAN relaxed it, with its middle held. A reconstruction may have been missed, and no other thickness was tried."], "structure": {"cell": {"a": 4.896, "b": 9.68, "c": 4.883, "beta": 96.1}, "sites": [["Nb", "4i", 0.2865, 0, 0.7164], ["Nb", "8j", 0.2416, 0.1653, 0.2432], ["O", "2a", 0, 0, 0]], "relaxed_in": "r²SCAN", "starting_structure": "a guess, made by putting other elements into another crystal's structure, and relaxing or resizing it with learned potentials", "slab": {"atoms": 21, "thickness_A": 14.5, "surface_cell": {"a": 4.88, "b": 4.9, "gamma": 83.9}}}, "values": {"mean_surface_energy_J_per_m2": 2.62, "work_function_eV": [3.77, 3.46], "mean_tensile_surface_stress_averaged_over_directions_N_per_m": 1.0, "outer_atoms_move_out_from_slab_middle_A": [{"Nb": -0.2, "O": -0.15}, {"Nb": -0.16}]}, "ground_state": {"method": "r²SCAN", "program": "dft", "energy_above_hull_meV_per_atom": 12, "magnetic_order": "none"}, "notes_on_the_results": {"notes": ["Another cut of this face gives 2.62 J/m²."]}, "run_times": {"this_property": ["The learned potential PET-OMat, first guess at the structure, which DFT may not use (7 atoms): 7 s on 4 vCPUs (Intel Xeon).", "The learned potential PET-OMat, screening and relaxations of candidate slabs, 3 runs (at most 112 atoms): from 38 s (1 face) to 3.5 min (14 faces) on 16 vCPUs (AMD EPYC), summing to 4.9 min.", "r²SCAN relaxation in a fixed cell, 7 runs (cell with vacuum): from 32 s (21 atoms, 64 k-points, 5 steps) to 4.5 min (56 atoms, 28 k-points, 10 steps) on 16 vCPUs (AMD EPYC), summing to 12 min.", "r²SCAN single point, 13 runs: from 10 s (7 atoms, 2,016 k-points) to 2.8 min (56 atoms, 60 k-points, cell with vacuum) on 16 vCPUs (AMD EPYC), summing to 14 min.", "Together these used 8.2 vCPU-hours.", "These runs were for 7 cuts of its faces together."]}}